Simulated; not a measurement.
{"formula": "YO(NO3)", "space_group": "Pcca", "property": "large polarons", "method": {"name": "r²SCAN+rVV10, by Fröhlich's model and Feynman's solution of it, from the band masses, the Born charges and the vibrations at Γ, with the response to a field in r²SCAN", "program": "dft", "known_error": "In our tests on six simple semiconductors and halides, the electrons' coupling lay within 20% of the value that follows from measurements in five (listed by Devreese, arXiv:cond-mat/0004497) and was half of it in CuCl (whose measured phonon we took from memory), and holes, edges of d or f bands and compounds of Pb, Bi or Po weren't tested."}, "notes": ["Masses are in electron masses, at the polar phonons' energy from each band edge, and α is the Fröhlich coupling. The model leaves out short-range forces, which can trap a carrier whatever its α.", "Here k is in the reciprocal vectors of the cell that is given.", "The remaining notes are on the crystal's structure and ground state.", "The gap in r²SCAN+rVV10 is typically 20 to 30% too narrow, by our tests."], "caution": "The crystal's structure or ground state is in some doubt; see the notes after the results.", "structure": {"cell": {"a": 5.449, "b": 9.186, "c": 5.45}, "sites": [["Y", "4c", 0, 0.1228, 0.25], ["N", "4c", 0, 0.6435, 0.25], ["O", "4c", 0, 0.5136, 0.25], ["O", "4d", 0.25, 0, 0.0105], ["O", "8f", 0.1404, 0.2823, 0.8926]], "relaxed_in": "r²SCAN+rVV10", "starting_structure": "a calculated one from the Alexandria database"}, "values": {"electron_frohlich_coupling": 10.9, "electron_polaron_binding_meV": null, "electron_polaron_mass_m_e": null, "hole_frohlich_coupling": null, "hole_polaron_binding_meV": null, "hole_polaron_mass_m_e": null, "mean_longitudinal_polar_phonon_meV": 57}, "ground_state": {"method": "r²SCAN+rVV10", "program": "dft", "energy_above_hull_meV_per_atom": 0, "magnetic_order": "none"}, "notes_on_the_results": {"notes": ["ε∞ is 3.32 and ε₀ is 9.22, and 1/ε∞ − 1/ε₀, as a mean over directions, is 0.192. The longitudinal polar modes that screen most lie between 17 and 156 meV. One mean stands for them only roughly.", "Electrons, at a point near k = (0.21, 0, 0): the conductivity mass is 11, and α uses ⟨√m⟩² = 12. Summed over the polar modes, α is 10.90, and with a mean phonon of 57 meV the length √(ħ/2mω) is 2.3 Å. The polaron is bound by 887 meV, and its mass is 2900. By direction and band, the masses run from about 9.0 to 31 or more, so one mass stands for them only roughly. The polaron's binding and mass count as no value, since so strongly coupled a carrier may well trap itself and hop, which a large polaron's model doesn't describe.", "Holes, at the zone-boundary point k = (0.5, 0, 0): the conductivity mass is 2.2, and α uses ⟨√m⟩² = 3.4, over 2 bands. Summed over the polar modes, α is 5.63, and with a mean phonon of 57 meV the length √(ħ/2mω) is 4.4 Å. The polaron is bound by 357 meV, and its mass is 84. With the band's anisotropy, the coupling is taken to add to the polaron's mass as α = 8.27 would in a round band. The bands' mixing, which is left out, would make the polaron heavier. By direction and band, the masses run from about 0.92 to 32 or more, so one mass stands for them only roughly. The polaron's binding and mass are unsure, since so strongly coupled a carrier may well trap itself and hop, which a large polaron's model doesn't describe. None of these numbers for the holes counts as a value, since in r²SCAN+rVV10 another valley at a point near k = (0, 0.5, 0.44), or a flat stretch of the band, lies within 0.05 eV of their edge, and the model leaves that out.", "The remaining notes are on the crystal's structure and ground state.", "The crystal's relaxation moved far from the starting structure.", "Only estimates put some other structures of this formula higher, so one may still be lower. They rest partly on a stored DFT result in the DFT code's r²SCAN, shifted by a fit to the scale of the DFT code's r²SCAN+rVV10, and partly on a structure that a learned potential relaxed, and DFT didn't."]}, "run_times": {"this_property": ["r²SCAN+rVV10 finite-difference Γ-point phonons with their ground state (24 atoms, 36 k-points): 60 s on 16 vCPUs (AMD EPYC).", "r²SCAN DFPT permittivity and Born charges with their ground state (24 atoms, 36 k-points, further k-points of its own for the field's response): 15 s on 16 vCPUs (AMD EPYC).", "r²SCAN+rVV10 single point with band energies, 3 runs (24 atoms, 36 k-points): from 6 s (bands at 18 k-points) to 12 s (bands at 98 k-points) on 16 vCPUs (AMD EPYC), summing to 26 s.", "r²SCAN+rVV10 single point with band energies (24 atoms, 36 k-points, bands at 11 k-points): 14 s on 4 vCPUs (AMD EPYC).", "Together these used 28 vCPU-minutes."]}}